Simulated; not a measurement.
{"formula": "Tl2VCl3F", "space_group": "Immm", "property": "band gap and magnetic moments under pressure", "method": {"name": "r²SCAN+U+rVV10 (U = 1 eV on V), from cells of slightly less and more volume with the shape and atoms relaxed, at 0 K", "program": "dft", "known_error": "In our tests of r²SCAN on nine mostly stiff crystals without moments, the gap's dE/d ln V was on average 1.0 eV from the measured one and its dE/dP 7 meV per GPa, though a soft crystal's error per GPa can be many times that, and those tests say nothing of a magnet's slopes."}, "notes": ["The slopes leave out spin–orbit coupling, which can change them.", "The remaining notes are on the crystal's structure and ground state.", "In our tests on five chlorides and bromides, the gap in r²SCAN with a U was up to 1.5 eV too narrow. We have tested no fluoride, whose gap may be several eV too narrow.", "With spin–orbit coupling a gap in r²SCAN+U+rVV10 is usually too narrow, so it needn't be nearer the real one than the gap without.", "r²SCAN+U+rVV10 can choose the wrong magnetic order, or give one to a crystal that really has none."], "caution": "Some of these results are doubtful; see the notes after them.", "structure": {"cell": {"a": 4.098, "b": 5.006, "c": 16.327}, "sites": [["Tl", "4i", 0, 0, 0.3518], ["V", "2a", 0, 0, 0], ["Cl", "2d", 0.5, 0, 0.5], ["Cl", "4i", 0, 0, 0.1544], ["F", "2b", 0, 0.5, 0.5]], "relaxed_in": "r²SCAN+U+rVV10 (U = 1 eV on V)", "starting_structure": "a calculated one from the Alexandria database"}, "values": {"gap_slope_with_pressure_meV_per_GPa": -15.6, "gap_slope_with_log_volume_eV": 0.57, "least_direct_gap_slope_with_log_volume_eV": 0.57, "log_moment_slope_with_log_volume": 0.04, "hydrostatic_bulk_modulus_GPa": 36.7}, "ground_state": {"method": "r²SCAN+U+rVV10", "program": "dft", "energy_above_hull_meV_per_atom": 27, "band_gap_eV": 1.44, "band_gap_with_spin_orbit_eV": 1.18, "magnetic_order": "antiferromagnetic"}, "notes_on_the_results": {"notes": ["With 2% less and more volume (steps of 0.02 in ln V), and the shape and atoms relaxed, in the same magnetic order, the pressure changes by +0.78 and −0.69 GPa, which is a bulk modulus of 36.7 GPa. Each 1% of volume changes a by 0.22%, b by 0.32% and c by 0.47%.", "The r²SCAN+U+rVV10 gap changes by −8 meV when squeezed and by +15 meV when stretched, so dE/d ln V is 0.57 eV and dE/dP is −15.6 meV per GPa. The two sides differ, so that slope is rough.", "The gap stays direct, so the least direct gap has nearly the same slope.", "The integral of the spin density's size, which is 0.44 μB per atom, changes by −0.09% when squeezed and by +0.08% when stretched, so d ln m/d ln V is 0.04.", "In this method a strain lowers the structure's energy, so it is mechanically unstable, and these results are for it with its symmetry kept.", "A slope of under 1 eV in the volume is within the method's error, so even its sign is unsure."]}, "run_times": {"this_property": ["r²SCAN+U+rVV10 relaxation in a fixed cell, 7 runs (14 atoms, 135 k-points, spin-polarised): from 20 s to 44 s (both of those: 2 steps) on 16 vCPUs, summing to 3.3 min.", "r²SCAN+U+rVV10 single point with band energies, 3 runs (14 atoms, 135 k-points, spin-polarised): from 17 s to 28 s (both of those: bands at 40 k-points) on 16 vCPUs (Intel Xeon), summing to 67 s.", "Together these used 71 vCPU-minutes."]}}